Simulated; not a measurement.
{"formula": "TiGeO4", "space_group": "I-4m2", "property": "Seebeck coefficient against doping and temperature", "of": {"carriers": "holes"}, "method": {"name": "Boltzmann equation at a constant relaxation time, on HSE06's bands with spin–orbit coupling, as our own script fitted them to its levels and r²SCAN's", "program": "The DFT code and BoltzTraP2 26.3.1", "known_error": "In our only tests with gaps over 1 eV in r²SCAN, on three oxides and TiCoSb, whose gaps reach 2.2 eV, it fell short of all 14 measured coefficients, typically by a third."}, "notes": ["BoltzTraP2 interpolated the bands from 146 k-points that symmetry leaves distinct, and misses further points near the edges by about 1 meV.", "Each mass is that of one parabolic band with as many holes and the same conductivity or Seebeck coefficient.", "The values without an axis are for grains of all orientations side by side.", "While one sign of carrier conducts, the coefficient depends on how the relaxation time changes with energy, and not on its length. The second set of values has scattering in proportion to the density of states, which in doped crystals missed measurements by more, nearly always falling short, and sometimes had the wrong sign.", "Doping only moves the Fermi level in the static crystal's bands, which is crude at 10²¹ per cm³. Phonon drag and polarons are left out, and whether the crystal can be so doped or so heated isn't calculated.", "The remaining notes are on the crystal's structure and ground state.", "The gap in r²SCAN is typically 20 to 30% too narrow, by our tests."], "caution": "Some of these results are doubtful; see the notes after them.", "structure": {"cell": {"a": 3.702, "c": 9.611}, "sites": [["Ti", "2a", 0, 0, 0], ["Ge", "2c", 0, 0.5, 0.25], ["O", "4e", 0, 0, 0.2089], ["O", "4f", 0, 0.5, 0.0539]], "relaxed_in": "r²SCAN", "starting_structure": "a calculated one from the Alexandria database"}, "values": {"net_doping_per_cm3": [1e+18, 1e+19, 1e+20, 1e+21], "seebeck_coefficient_microvolt_per_K": {"300 K": [635, 438, 248, 105], "600 K": [769, 571, 376, 204], "900 K": [850, 652, 455, 269]}, "seebeck_coefficient_with_scattering_by_density_of_states_microvolt_per_K": {"300 K": [550, 353, 166, 28], "600 K": [669, 471, 277, 112], "900 K": [751, 553, 356, 179]}, "seebeck_coefficient_by_axis_microvolt_per_K": {"a": {"300 K": [648, 451, 262, 122], "600 K": [787, 589, 393, 217], "900 K": [861, 663, 466, 276]}, "c": {"300 K": [603, 405, 210, 27], "600 K": [690, 492, 295, 114], "900 K": [776, 578, 381, 205]}}, "conductivity_over_relaxation_time_1e18_per_ohm_m_s": {"300 K": [0.011, 0.11, 1.1, 7.4], "600 K": [0.0076, 0.076, 0.74, 6.5], "900 K": [0.0065, 0.065, 0.65, 6.2]}, "conductivity_over_relaxation_time_by_axis_1e18_per_ohm_m_s": {"a": {"300 K": [0.012, 0.12, 1.1, 9.1], "600 K": [0.0093, 0.092, 0.92, 8.5], "900 K": [0.0085, 0.085, 0.85, 8.3]}, "c": {"300 K": [0.0097, 0.096, 0.89, 4.1], "600 K": [0.0042, 0.042, 0.4, 2.6], "900 K": [0.0025, 0.025, 0.24, 1.9]}}, "fermi_level_below_the_valence_band_top_eV": {"300 K": [-0.12, -0.06, 0.0, 0.09], "600 K": [-0.33, -0.21, -0.09, 0.05], "900 K": [-0.55, -0.37, -0.19, 0.0]}, "conductivity_mass_in_electron_masses": {"300 K": [2.5, 2.5, 2.7, 3.8], "600 K": [3.7, 3.7, 3.8, 4.3], "900 K": [4.3, 4.3, 4.3, 4.6]}, "seebeck_mass_in_electron_masses": {"300 K": [3.0, 3.0, 3.1, 3.8], "600 K": [4.2, 4.2, 4.3, 5.0], "900 K": [5.3, 5.3, 5.3, 5.7]}, "highest_power_factor_over_relaxation_time_1e10_W_per_m_K2_s": {"300 K": 8.3, "600 K": 27, "900 K": 45}, "doping_at_that_power_factor_per_cm3": {"300 K": 5e+20, "600 K": 1e+21, "900 K": 1e+21}, "seebeck_coefficient_at_that_power_factor_microvolt_per_K": {"300 K": 140, "600 K": 204, "900 K": 269}, "gap_of_these_bands_eV": 4.03}, "ground_state": {"method": "r²SCAN", "program": "dft", "energy_above_hull_meV_per_atom": 57, "magnetic_order": "none"}, "notes_on_the_results": {"notes": ["The bands are r²SCAN's, corrected by a fit to HSE06's own levels at 60 k-points. Near the edges the fit misses a point that is left out of it by about 2 meV, on average.", "The bands have a gap of 4.03 eV, against a gap of 2.82 eV in r²SCAN with spin–orbit coupling.", "Within 0.3 eV of their top, the valence bands have maxima at the zone-boundary point k = (0.5, 0.5, 0.5) (2 valleys) and at the zone-boundary point k = (0, 0, 1) (one valley, shared by 2 bands, 0.24 eV lower). Here k is in the reciprocal axes of the conventional cell. Valleys with a barrier of under 15 meV between them count as one.", "The highest power factor is sought among the dopings of 10¹⁷ to 10²¹ per cm³ that give the coefficient the carriers' own sign, and leave the Fermi level within 0.5 eV of the gap. At 600 and 900 K it is still rising at one of those limits."]}, "run_times": {"this_property": ["r²SCAN+SOC single point with band energies, 5 runs (6 atoms, 147 k-points): from 7 s (bands at 8 k-points) to 16 s (bands at 65 k-points) on 4 vCPUs (Intel Xeon), summing to 53 s.", "r²SCAN+SOC single point with band energies (6 atoms, 147 k-points, bands at 113 k-points): 10 s on 16 vCPUs (Intel Xeon).", "Gaussian-process model of a hybrid's correction to the bands, 3 runs: 1 to 2 s each on 4 vCPUs (Intel Xeon), summing to 4 s.", "HSE06+SOC single point with band energies, 2 runs (6 atoms, 75 k-points, light settings): 51 s (bands at 28 k-points) and 61 s (bands at 20 k-points) on 16 vCPUs (Intel Xeon).", "BoltzTraP2, band interpolation and Boltzmann transport (6 atoms, 12 bands, 146 irreducible k-points): 12 s on 4 vCPUs (Intel Xeon).", "BoltzTraP2, band interpolation and search for valleys (6 atoms, 12 bands, 146 irreducible k-points): 5 s on 4 vCPUs (Intel Xeon).", "Together these used 37 vCPU-minutes."]}}